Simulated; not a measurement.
{"formula": "CuMg9O10", "space_group": "C2/m", "property": "surface energy and band edges", "of": {"face": "(3 0 -1)", "termination": "CuMg9O10, with CuMg9O10 at 2.08 Å beneath it as cut"}, "method": {"name": "r²SCAN on a slab, with HSE06 for the band edges that are marked so", "program": "dft", "known_error": "Magnets with a gap are untested, and on ten faces of other crystals ionisation energies were on average 0.8 eV too low in r²SCAN and 0.4 eV off in HSE06, and up to 1.7 and 1.1 too low."}, "notes": ["The slab was started in the crystal's magnetic order, and no other was tried at the face.", "The band edges are the crystal's own, and leave out the face's states in the gap.", "The moments are sizes, for each element's outermost atoms, however deep those lie. Each is within a sphere whose radius is about 0.4 of its atom's shortest bond, so a change in that bond at the face changes the value by that alone.", "The cut breaks 20.1 Mg–O (2.04 to 2.17 Å) and 2.2 Cu–O (2.03 Å) bonds per nm², for the two new faces together.", "The slab's atoms weren't shaken in DFT, so any distortion that orders the orbitals at the face may have been missed. In our tests with a U on six faces whose ions have a choice of orbitals, shaking lowered two surface energies, by 12 and 23%.", "The slab is bare and stoichiometric. A learned potential (PET-OMat) chose its cut and starting positions, from which r²SCAN relaxed it, with its middle held. A reconstruction may have been missed.", "The remaining notes are on the crystal's structure and ground state.", "r²SCAN can choose the wrong magnetic order, or give one to a crystal that really has none."], "caution": "Some of these results are doubtful; see the notes after them.", "values": {"surface_energy_J_per_m2": 1.03, "ionisation_energy_eV": 3.7, "electron_affinity_eV": 3.07, "ionisation_energy_hse06_eV": 5.16, "electron_affinity_hse06_eV": 1.99, "gap_at_face_eV": 0.23, "filled_surface_states_above_valence_top_eV": 0.12, "empty_surface_states_below_conduction_bottom_eV": 0.29, "tensile_surface_stress_averaged_over_directions_N_per_m": 4.5, "outer_atoms_move_out_from_slab_middle_A": {"Mg": -0.01, "O": {"least": -0.04, "greatest": 0.07}, "Cu": 0.14}, "moment_within_spheres_of_topmost_atoms_μB": {"Cu": 0.67}, "their_moment_within_spheres_in_the_crystal_μB": {"Cu": 0.69}}, "structure": {"cell": {"a": 12.827, "b": 2.993, "c": 9.899, "beta": 101.32}, "sites": [["Cu", "2a", 0, 0, 0], ["Mg", "2d", 0, 0.5, 0.5], ["Mg", "4i", 0.1009, 0, 0.3022], ["Mg", "4i", 0.1995, 0, 0.6004], ["Mg", "4i", 0.3023, 0, 0.898], ["Mg", "4i", 0.403, 0, 0.2004], ["O", "4i", 0.0498, 0, 0.6493], ["O", "4i", 0.1468, 0, 0.9523], ["O", "4i", 0.2517, 0, 0.2484], ["O", "4i", 0.3491, 0, 0.5487], ["O", "4i", 0.4468, 0, 0.8408]], "relaxed_in": "r²SCAN", "starting_structure": "a calculated one from the Materials Project", "slab": {"atoms": 200, "thickness_A": 20.8, "surface_cell": {"a": 2.99, "b": 29.95, "gamma": 90.0}}}, "ground_state": {"method": "r²SCAN", "program": "dft", "energy_above_hull_meV_per_atom": 29, "magnetic_order": "antiferromagnetic"}, "notes_on_the_results": {"notes": ["Relaxed in a learned potential, the crystal itself gains a little by distorting, which may have lowered this surface energy by up to 0.04 J/m².", "The remaining notes are on the crystal's structure and ground state.", "Without a U, the gap in r²SCAN of a compound with moments on an open d shell can be several times too narrow."]}, "run_times": {"this_property": ["The learned potential PET-OMat, first guess at the structure, which DFT may not use (40 atoms): 9 s on 4 vCPUs (AMD EPYC).", "The learned potential PET-OMat, screening and relaxations of candidate slabs, 6 runs: from 11 s (at most 96 atoms) to 13 min (at most 200 atoms, 13 faces) on 16 vCPUs, summing to 22 min.", "r²SCAN relaxation in a fixed cell, 6 runs (spin-polarised, cell with vacuum): from 3.0 min (200 atoms, 4 k-points, 5 steps) to 8.4 min (160 atoms, 13 k-points, 4 steps) on 16 vCPUs (AMD EPYC), summing to 35 min.", "r²SCAN relaxation in a fixed cell (240 atoms, 13 k-points, spin-polarised, cell with vacuum, 6 steps): 14 min on 32 vCPUs (AMD EPYC).", "r²SCAN single point, 11 runs (spin-polarised): from 20 s (40 atoms, 90 k-points) to 19 min (160 atoms, 38 k-points, cell with vacuum) on 16 vCPUs (AMD EPYC), summing to 54 min.", "r²SCAN single point, 2 runs (240 atoms, 38 k-points, spin-polarised, cell with vacuum): 22 to 26 min each on 32 vCPUs (Intel Xeon).", "r²SCAN single point with band energies, 4 runs (spin-polarised): from 10 s (40 atoms, 24 k-points, bands at 1 k-point) to 21 min (320 atoms, 9 k-points, bands at 14 k-points, cell with vacuum) on 16 vCPUs (AMD EPYC), summing to 36 min.", "HSE06 single point with band energies (40 atoms, 24 k-points, bands at 2 k-points, spin-polarised): 80 s on 16 vCPUs (AMD EPYC).", "HSE06 single point (120 atoms, 6 k-points, spin-polarised, cell with vacuum): 18 min on 16 vCPUs (AMD EPYC).", "Together these used 77 vCPU-hours.", "These runs were for 4 cuts of its faces together."]}}